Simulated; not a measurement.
{"formula": "CsVO2(SeO3)", "space_group": "P2_1", "property": "surface energy and band edges", "of": {"face": "(0 1 0)", "terminations": ["O, with 2 O at 0.23 Å, V (out of VO) at 0.83 Å and CsSe at 1.32 Å beneath it as cut", "O (out of VO), with O at 0.30 Å and V at 1.02 Å beneath it as cut"]}, "method": {"name": "r²SCAN on a slab", "program": "dft"}, "notes": ["The cut isn't flat, but goes round some atoms.", "The cut breaks 14.6 Cs–O (3.05 to 3.39 Å) and 2.7 V–O (2.00 to 2.06 Å) bonds per nm², for the two new faces together.", "The slab's two sides differ, so its energy and stress are their means, and any pair of numbers is in the order of the terminations.", "The slab is bare and stoichiometric. A learned potential (PET-OMat) chose its cut.", "The remaining notes are on the crystal's structure and ground state.", "In a chromate or an alkali metal's vanadate, the gap in r²SCAN can be too wide, as four were by 15 to 23% in our tests."], "caution": "Some of these results are doubtful; see the notes after them.", "structure": {"cell": {"a": 7.916, "b": 7.909, "c": 9.495, "beta": 92.67}, "sites": [["Cs", "2a", 0.0924, 0, 0.1338], ["Cs", "2a", 0.3779, 0.2345, 0.6089], ["V", "2a", 0.0802, 0.5425, 0.2691], ["V", "2a", 0.4291, 0.6758, 0.7643], ["Se", "2a", 0.1191, 0.7435, 0.5533], ["Se", "2a", 0.3823, 0.4643, 0.0715], ["O", "2a", 0.0043, 0.1035, 0.5428], ["O", "2a", 0.0282, 0.3092, 0.334], ["O", "2a", 0.0668, 0.1341, 0.8275], ["O", "2a", 0.1872, 0.4048, 0.1267], ["O", "2a", 0.2233, 0.5982, 0.6616], ["O", "2a", 0.2422, 0.6715, 0.2896], ["O", "2a", 0.3301, 0.5034, 0.9002], ["O", "2a", 0.4189, 0.8626, 0.6876], ["O", "2a", 0.4224, 0.0715, 0.3083], ["O", "2a", 0.4727, 0.2658, 0.0587]], "relaxed_in": "r²SCAN", "starting_structure": "a calculated one from the Materials Project", "slab": {"atoms": 96, "thickness_A": 23.7, "surface_cell": {"a": 7.92, "b": 9.5, "gamma": 87.3}}}, "values": {"mean_surface_energy_J_per_m2": null, "ionisation_energy_eV": null, "electron_affinity_eV": null}, "ground_state": {"method": "r²SCAN", "program": "dft", "energy_above_hull_meV_per_atom": 0, "magnetic_order": "none"}, "notes_on_the_results": {"notes": ["As cut, the slab has an electric field inside, from a polar cut or from charge that passes between its sides, and it wasn't relaxed. Another termination of this face needn't have one. Such a field tilts a slab's levels, and makes its energy depend on its thickness. So its figures are unreliable, and none is given as a value."], "on_the_method": {"known_error": "None applies, since it gives no value."}}, "run_times": {"this_property": ["The learned potential PET-OMat, first guess at the structure, which DFT may not use (32 atoms): 10 s on 4 vCPUs (AMD EPYC).", "The learned potential PET-OMat, screening and relaxations of candidate slabs, 3 runs (at most 128 atoms): from 6.6 min (1 face) to 31 min (15 faces) on 16 vCPUs (AMD EPYC), summing to 44 min.", "r²SCAN relaxation in a fixed cell, 9 runs (cell with vacuum): from 67 s (64 atoms, 6 k-points, 7 steps) to 4.1 min (64 atoms, 6 k-points, 22 steps) on 16 vCPUs (Intel Xeon), summing to 20 min.", "r²SCAN single point, 21 runs: from 12 s (32 atoms, 3×3×3 k-mesh) to 12 min (96 atoms, 42 k-points, cell with vacuum) on 16 vCPUs (Intel Xeon), summing to 39 min.", "r²SCAN single point with band energies, 4 runs (96 atoms, 9 k-points, cell with vacuum): from 2.0 min (bands at 16 k-points) to 3.9 min (bands at 17 k-points) on 16 vCPUs (Intel Xeon), summing to 12 min.", "r²SCAN single point with band energies, 2 runs (32 atoms, bands at 1 k-point): 21 s (8 k-points) and 28 s (12 k-points) on 4 vCPUs (Intel Xeon).", "HSE06 single point with band energies (32 atoms, 8 k-points, bands at 2 k-points): 40 s on 16 vCPUs (Intel Xeon).", "HSE06 single point, 4 runs (64 atoms, 4 k-points, cell with vacuum): 2.2 to 3.4 min each on 16 vCPUs (Intel Xeon), summing to 11 min.", "Together these used 34 vCPU-hours.", "These runs were for 6 cuts of its faces together."]}}